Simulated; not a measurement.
{"material": "amorphous SiO₂/largely crystalline HfO₂ with an oxide layer of Tm, at 10.9×10¹⁴ cations/cm²", "family": "thinner and thicker dipole layers between amorphous silica and largely crystalline hafnia", "design": {"dopant": "Tm", "codopant": null, "share": 50, "cations": 12}, "added_cations_1e14_per_cm2": {"Tm": 10.88}, "method": "Learned potentials made this structure. NEP89 quenched the two films, and PET-MAD relaxed them, and then, with every mass set to 25 u, melted the middle of the stack at 5000 K, held it at 3200 K for 4.5 ps, cooled it to 1400 K in 9 ps and then to 100 K, and relaxed it. r²SCAN in our DFT code at 500 eV (PAW, Γ point, dipole correction) then relaxed it for up to 12 steps, towards 0.12 eV/Å. Atoms tagged 0 stayed where the potentials put them, and those tagged 2 moved as one body. The undoped stacks' and crystalline oxides' values were calculated beforehand in our DFT code, with the same PAW files. A threshold shift is the vacuum step of a blank, which is the same stack with a layer of HfO₂, less this stack's. The learned potential is poor for open 4f shells, so it melted Lu in place of Tm, and only the DFT relaxation tells the two apart. There Tm is trivalent, with its 4f electrons held in the core, so their levels are left out of the gap. The blank's layer has as many cations as this one. What HSE06 adds to the blank is taken from a blank with eight. No cell was tested for whether bonds still join the silica to the hafnia.", "check_against_measurements": "At this dose the method failed its check. With La, Al and Y, mean shifts from the blank were 0.37 V off, where predicting no shift gives 0.29, though the three came out in the measured order. From the stack with no layer, which wasn't the check's zero, they were 0.20 V off. The measured values were interpolated or scaled from other doses, and the other elements and quantities are unchecked at this one. No measured shift was compared for Tm.", "limits": "There is no silicon channel, gate metal or fixed charge, and the layer was put at the interface by hand. The potentials have no explicit long-range electrostatics. PET-MAD's energies favour large dipoles more than r²SCAN's do, so it probably exaggerates differences between layers. The slab's free faces can set its gap. The melt's height is fixed by an assumed volume for each oxide, which the added thickness mostly repeats.", "note": "This is one small glass. Its step scatters from glass to glass by 0.6 to 1.2 V, depending on the layer, so only the mean of many is a prediction. A state's shares are as our DFT code divides it among the atoms, and another division would give other shares.", "caution": "Some of these results are doubtful; see the notes after them.", "zero_of_the_shifts": "The blank only adds HfO₂ to HfO₂, which should shift nothing, yet its vacuum step lies 0.41 ± 0.05 V from that of the stack with no layer, for an unknown cause. So the zero of these shifts is unsure by about that much, and those from the blank were mostly more negative than the measured ones. This layer's mean shift is negative from the blank and positive from the stack with no layer, so the calculation doesn't show which way it moves a threshold.", "threshold_shift_of_all_cells_V": {"mean": -0.392, "standard_error": 0.08, "cells": 128, "mean_from_the_stack_with_no_layer": 0.018}, "r2SCAN": {"vacuum_step_hafnia_less_silica_eV": -0.98, "slab_gap_eV": 3.906, "highest_filled_state_shares": {"O": 0.95, "Si": 0.01, "Hf": 0.01, "Tm": 0.04}, "lowest_empty_state_shares": {"O": 0.37, "Si": 0.0, "Hf": 0.62, "Tm": 0.0}, "threshold_shift_V": -0.473, "largest_force_left_eV_per_angstrom": 0.086, "dopants": {"Tm": {"effective_coordination_number": 5.51, "oxygen_bond_angstrom": 2.229, "share_of_its_oxygens_on_Si": 0.51, "share_of_its_oxygens_on_Hf": 0.51}}, "Si_O_Si_bridges": 38, "oxygens_on_one_Si": 20, "O_O_bonds": 0}, "structure_from_the_learned_potentials": {"cell_angstrom": [10.5, 10.5, 30.0], "elements": "O Si O Si O O Si Si O Si O Si O O O O Si O O O O Si Si O O O Si O O O O O Si O O O O Si O O O O Si O O Si Si Si O O O Si O O Si O O O O O O Si Si O O O O O Si Si Si Si O O O O O Hf O Hf O Hf O O O O Hf O O O Hf O O O Hf Hf O O O O O Hf O O O Hf O O O O O Hf Hf Hf Hf Hf Hf O O Hf O O O O Hf Hf O Hf O O Hf O Hf O O O O Hf Hf Hf O O O O Tm O O O Tm O O O O O O O O Tm Tm O Tm Tm Tm O Tm O O Tm O Tm Tm O Tm O", "tags": "110001111000001110101000011001101010100010010100000011001001111111111100121211121111221212211211111221221222122112122122212212122222111122121211111111111111111111111111111111", "positions_angstrom": [[1.262, 9.196, 13.575], [7.769, 3.305, 13.98], [5.775, 4.204, 5.43], [0.482, 7.724, 6.073], [7.397, 4.171, 7.44], [2.439, 3.625, 9.861], [6.718, 1.263, 10.425], [6.901, 9.466, 15.619], [9.92, 0.384, 12.263], [7.151, 4.893, 5.993], [1.87, 5.605, 8.309], [2.647, 4.184, 8.319], [4.549, 8.046, 6.331], [10.038, 4.964, 7.305], [6.784, 2.573, 9.481], [0.028, 2.881, 11.448], [5.851, 6.842, 9.801], [0.224, 9.252, 5.529], [7.196, 7.856, 9.849], [6.677, 8.81, 7.444], [5.285, 1.244, 11.214], [1.114, 0.074, 5.982], [10.056, 5.0, 5.674], [2.691, 8.866, 8.234], [0.391, 0.531, 7.35], [0.738, 6.429, 12.466], [1.719, 2.72, 11.051], [0.072, 7.45, 7.649], [1.223, 1.496, 5.2], [10.339, 6.054, 9.877], [1.699, 7.931, 10.445], [8.544, 4.627, 5.169], [3.125, 8.423, 9.796], [0.797, 4.043, 5.193], [1.832, 1.161, 10.798], [3.434, 2.932, 5.485], [6.925, 10.412, 9.546], [5.918, 7.465, 6.962], [4.088, 4.281, 7.584], [10.306, 6.548, 5.191], [0.39, 5.141, 14.979], [8.363, 1.619, 7.535], [0.286, 5.98, 8.329], [7.925, 1.551, 11.459], [2.669, 10.062, 6.035], [0.421, 4.619, 16.526], [9.507, 0.617, 8.157], [7.537, 9.067, 8.79], [5.611, 6.534, 8.255], [2.092, 7.518, 6.021], [8.942, 9.605, 8.262], [4.738, 3.371, 6.387], [5.491, 5.877, 15.774], [9.783, 1.118, 9.672], [7.131, 2.637, 7.924], [1.788, 3.089, 7.447], [9.809, 8.329, 11.255], [5.706, 2.26, 7.158], [6.842, 6.506, 6.025], [7.656, 3.995, 12.49], [3.503, 9.666, 10.816], [9.537, 1.565, 11.222], [6.519, 5.16, 12.256], [7.197, 6.486, 12.937], [2.348, 3.183, 12.482], [6.271, 5.589, 10.684], [5.992, 10.251, 16.728], [4.363, 7.436, 10.121], [4.711, 10.278, 11.836], [0.323, 7.07, 11.081], [1.808, 2.898, 5.809], [3.081, 8.616, 6.669], [0.203, 7.892, 17.08], [1.974, 9.103, 24.827], [2.105, 0.141, 16.794], [5.474, 9.101, 24.823], [0.628, 2.981, 16.354], [0.336, 9.589, 20.744], [4.426, 4.557, 17.869], [3.725, 2.704, 24.389], [7.248, 0.287, 18.864], [5.636, 9.269, 18.642], [7.274, 5.412, 19.018], [4.232, 3.011, 20.116], [3.727, 4.173, 22.998], [7.226, 4.172, 23.007], [5.6, 3.892, 15.909], [1.983, 6.66, 24.771], [2.173, 5.429, 21.172], [0.224, 4.176, 23.01], [7.224, 2.699, 24.393], [9.381, 2.286, 18.385], [9.025, 0.022, 21.167], [8.974, 6.659, 24.778], [3.528, 1.148, 20.417], [0.329, 6.352, 20.72], [1.191, 1.138, 14.449], [3.976, 0.312, 13.182], [1.937, 0.21, 21.222], [1.978, 3.852, 24.819], [7.228, 1.447, 22.807], [5.748, 4.017, 19.278], [3.733, 6.701, 22.813], [0.217, 1.45, 22.812], [1.8, 5.11, 17.202], [5.477, 5.29, 23.295], [0.222, 9.422, 23.013], [7.227, 6.7, 22.816], [8.898, 5.658, 21.104], [3.723, 9.421, 23.006], [8.972, 3.85, 24.827], [7.356, 1.111, 20.663], [3.557, 7.08, 20.74], [3.726, 7.952, 24.4], [0.725, 1.364, 17.639], [0.224, 7.955, 24.406], [8.974, 5.291, 23.303], [2.503, 7.967, 15.709], [5.476, 1.407, 24.759], [7.224, 7.952, 24.403], [3.723, 1.446, 22.807], [9.905, 7.938, 19.88], [7.226, 9.419, 23.008], [5.476, 6.657, 24.772], [9.296, 8.817, 17.947], [0.223, 2.703, 24.397], [1.995, 2.087, 19.069], [5.475, 0.035, 23.29], [0.226, 6.702, 22.821], [8.972, 9.103, 24.831], [1.973, 0.039, 23.296], [5.472, 3.849, 24.819], [8.975, 4.135, 19.031], [5.501, 0.474, 21.091], [7.614, 4.491, 15.112], [7.404, 3.011, 20.155], [1.973, 1.411, 24.763], [8.973, 0.039, 23.296], [7.072, 6.78, 20.503], [1.977, 5.292, 23.297], [5.98, 9.345, 11.92], [8.97, 1.408, 24.77], [2.9, 6.645, 18.938], [9.516, 4.934, 17.282], [1.147, 9.847, 11.594], [0.307, 4.672, 19.599], [9.204, 8.26, 14.177], [1.751, 8.053, 20.932], [4.37, 2.7, 13.213], [6.521, 3.034, 17.541], [5.296, 8.043, 20.419], [5.152, 4.609, 12.843], [6.372, 2.524, 14.39], [4.496, 8.139, 17.554], [0.497, 10.052, 18.854], [6.359, 8.491, 14.48], [3.918, 3.226, 15.163], [3.668, 6.36, 16.769], [0.641, 7.301, 14.475], [9.634, 0.117, 16.815], [7.828, 8.437, 12.482], [9.843, 0.02, 14.451], [2.688, 10.126, 14.81], [5.41, 5.504, 20.913], [0.725, 3.118, 14.018], [7.816, 8.398, 16.554], [9.146, 2.465, 14.121], [7.744, 1.315, 17.057], [7.774, 0.194, 15.028], [7.374, 6.668, 15.155], [2.463, 4.259, 19.117], [3.852, 10.204, 19.105], [2.235, 8.794, 17.781], [7.446, 8.178, 19.129]]}, "structure_after_r2SCAN": {"cell_angstrom": [10.5, 10.5, 30.0], "elements": "O Si O Si O O Si Si O Si O Si O O O O Si O O O O Si Si O O O Si O O O O O Si O O O O Si O O O O Si O O Si Si Si O O O Si O O Si O O O O O O Si Si O O O O O Si Si Si Si O O O O O Hf O Hf O Hf O O O O Hf O O O Hf O O O Hf Hf O O O O O Hf O O O Hf O O O O O Hf Hf Hf Hf Hf Hf O O Hf O O O O Hf Hf O Hf O O Hf O Hf O O O O Hf Hf Hf O O O O Tm O O O Tm O O O O O O O O Tm Tm O Tm Tm Tm O Tm O O Tm O Tm Tm O Tm O", "tags": "110001111000001110101000011001101010100010010100000011001001111111111100121211121111221212211211111221221222122112122122212212122222111122121211111111111111111111111111111111", "positions_angstrom": [[1.272, 9.283, 13.514], [7.833, 3.374, 13.932], [5.775, 4.204, 5.43], [0.482, 7.724, 6.073], [7.397, 4.171, 7.44], [2.461, 3.645, 9.849], [6.733, 1.283, 10.397], [6.9, 9.586, 15.464], [9.926, 0.4, 12.212], [7.151, 4.893, 5.993], [1.87, 5.605, 8.309], [2.647, 4.184, 8.319], [4.549, 8.046, 6.331], [10.038, 4.964, 7.305], [6.805, 2.607, 9.478], [0.058, 2.9, 11.43], [5.857, 6.846, 9.8], [0.224, 9.252, 5.529], [7.199, 7.864, 9.848], [6.677, 8.81, 7.444], [5.273, 1.283, 11.121], [1.114, 0.074, 5.982], [10.056, 5.0, 5.674], [2.691, 8.866, 8.234], [0.391, 0.531, 7.35], [0.726, 6.479, 12.437], [1.748, 2.736, 11.025], [0.072, 7.45, 7.649], [1.223, 1.496, 5.2], [10.316, 6.047, 9.867], [1.71, 7.908, 10.412], [8.544, 4.627, 5.169], [3.131, 8.409, 9.786], [0.797, 4.043, 5.193], [1.861, 1.188, 10.746], [3.434, 2.932, 5.485], [6.937, 10.438, 9.51], [5.918, 7.465, 6.962], [4.088, 4.281, 7.584], [10.306, 6.548, 5.191], [0.443, 5.246, 14.854], [8.363, 1.619, 7.535], [0.286, 5.98, 8.329], [7.93, 1.563, 11.442], [2.669, 10.062, 6.035], [0.515, 4.757, 16.4], [9.507, 0.617, 8.157], [7.537, 9.067, 8.79], [5.611, 6.534, 8.255], [2.092, 7.518, 6.021], [8.942, 9.605, 8.262], [4.738, 3.371, 6.387], [5.601, 6.023, 15.646], [9.799, 1.138, 9.657], [7.131, 2.637, 7.924], [1.788, 3.089, 7.447], [9.824, 8.369, 11.175], [5.706, 2.26, 7.158], [6.842, 6.506, 6.025], [7.724, 4.032, 12.429], [3.491, 9.679, 10.778], [9.546, 1.596, 11.201], [6.594, 5.211, 12.225], [7.267, 6.551, 12.859], [2.411, 3.211, 12.428], [6.28, 5.58, 10.653], [5.999, 10.446, 16.519], [4.37, 7.434, 10.123], [4.708, 10.327, 11.754], [0.314, 7.088, 11.046], [1.808, 2.898, 5.809], [3.081, 8.616, 6.669], [0.211, 8.092, 16.827], [2.11, 9.293, 24.622], [2.192, 0.281, 16.692], [5.61, 9.291, 24.618], [0.71, 3.127, 16.233], [0.467, 9.735, 20.569], [4.536, 4.731, 17.735], [3.861, 2.893, 24.184], [7.351, 0.469, 18.63], [5.756, 9.438, 18.474], [7.387, 5.593, 18.855], [4.338, 3.179, 19.945], [3.863, 4.363, 22.793], [7.362, 4.362, 22.802], [5.663, 4.05, 15.827], [2.119, 6.85, 24.566], [2.324, 5.581, 20.976], [0.36, 4.366, 22.805], [7.36, 2.889, 24.188], [9.464, 2.44, 18.239], [9.153, 0.176, 20.966], [9.11, 6.849, 24.573], [3.643, 1.312, 20.217], [0.48, 6.499, 20.507], [1.241, 1.235, 14.365], [4.02, 0.397, 13.103], [2.056, 0.376, 21.021], [2.114, 4.042, 24.614], [7.364, 1.636, 22.602], [5.867, 4.192, 19.147], [3.869, 6.891, 22.608], [0.353, 1.64, 22.607], [1.9, 5.26, 17.04], [5.613, 5.48, 23.09], [0.358, 9.611, 22.808], [7.363, 6.889, 22.611], [9.042, 5.838, 20.917], [3.859, 9.611, 22.801], [9.108, 4.04, 24.622], [7.494, 1.266, 20.437], [3.689, 7.242, 20.545], [3.862, 8.142, 24.194], [0.81, 1.517, 17.498], [0.36, 8.145, 24.201], [9.11, 5.481, 23.098], [2.579, 8.12, 15.624], [5.612, 1.597, 24.554], [7.36, 8.141, 24.198], [3.859, 1.636, 22.602], [10.094, 8.077, 19.653], [7.362, 9.608, 22.804], [5.612, 6.847, 24.567], [9.366, 9.017, 17.798], [0.359, 2.893, 24.192], [2.11, 2.229, 18.899], [5.611, 0.225, 23.085], [0.362, 6.892, 22.616], [9.108, 9.292, 24.626], [2.109, 0.228, 23.091], [5.608, 4.039, 24.614], [9.081, 4.28, 18.884], [5.642, 0.634, 20.877], [7.699, 4.591, 15.021], [7.507, 3.184, 20.021], [2.109, 1.601, 24.558], [9.109, 0.229, 23.092], [7.203, 6.946, 20.333], [2.113, 5.482, 23.092], [5.966, 9.386, 11.83], [9.106, 1.598, 24.565], [2.935, 6.827, 18.765], [9.614, 5.109, 17.15], [1.145, 9.861, 11.508], [0.429, 4.79, 19.438], [9.229, 8.279, 14.125], [1.901, 8.228, 20.764], [4.429, 2.746, 13.202], [6.629, 3.206, 17.434], [5.419, 8.196, 20.223], [5.25, 4.65, 12.862], [6.46, 2.58, 14.398], [4.624, 8.278, 17.427], [0.561, 10.226, 18.685], [6.407, 8.543, 14.364], [3.979, 3.347, 15.119], [3.779, 6.523, 16.611], [0.696, 7.402, 14.45], [9.689, 0.305, 16.65], [7.849, 8.537, 12.433], [9.921, 0.06, 14.386], [2.744, 10.224, 14.72], [5.528, 5.677, 20.756], [0.759, 3.207, 13.924], [7.802, 8.593, 16.485], [9.189, 2.513, 14.103], [7.789, 1.494, 16.78], [7.818, 0.236, 14.801], [7.528, 6.784, 15.087], [2.583, 4.389, 18.952], [3.964, 10.349, 18.933], [2.328, 8.942, 17.69], [7.612, 8.394, 19.046]]}, "notes_on_the_results": {"known_limit": "Where our DFT code holds a lanthanide's 4f shell in the core, it uses pslibrary's PAW files with an added f projector. That projector was set by agreement with VASP, so a repeat in VASP isn't wholly independent. "}, "run_times": ["melt and quench of 2 cells with the learned potential PET-MAD, 64 runs (174 atoms): 3,238 to 5,021 s each on 4 vCPUs (AMD EPYC).", "r²SCAN relaxation in our DFT code, 128 runs (174 atoms): 156 to 1,093 s each on 16 vCPUs (AMD EPYC, Intel Xeon).", "HSE06 single point in our DFT code, 4 runs (174 atoms): 609 to 1,750 s each on 16 vCPUs (AMD EPYC, Intel Xeon)."]}